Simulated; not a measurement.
{"formula": "Ba5RhAu2O", "space_group": "Cmc2_1", "property": "Mössbauer parameters", "of": {"nucleus": "197Au"}, "method": {"name": "r²SCAN", "program": "dft", "known_error": "Those of linear gold(I) were 11 to 38% too small, and those of square-planar gold(III) up to 1.9 mm/s off, most of all where the measured one is near zero."}, "notes": ["Spin–orbit coupling is left out, which can move the gradients at and beside Au. In our tests it moved some heavy elements' by next to nothing, and Bi's in Bi₂Se₃ by over half.", "Where the asymmetry is near 1, the signs and Vzz's axis say little.", "The line was fitted to shifts from −1.47 to +2.45 mm/s, so one outside that range may be further off."], "caution": "Some of these results are doubtful; see the notes after them.", "values": {"sites": {"Au1": {"isomer_shift_mm_per_s": null, "quadrupole_splitting_mm_per_s": 0.51, "Vzz_1e21_V_per_m2": 4.23, "asymmetry": 0.91, "Vzz_axis": "along a"}, "Au2": {"isomer_shift_mm_per_s": null, "quadrupole_splitting_mm_per_s": -1.93, "Vzz_1e21_V_per_m2": -16.8, "asymmetry": 0.7, "Vzz_axis": "at 81° to its shortest bond (to Ba)"}}}, "structure": {"cell": {"a": 4.517, "b": 19.558, "c": 13.894}, "sites": [["Ba", "4a", 0, 0.0051, 0], ["Ba", "4a", 0, 0.1546, 0.2457], ["Ba", "4a", 0, 0.1792, 0.6158], ["Ba", "4a", 0, 0.2104, 0.9121], ["Ba", "4a", 0, 0.4612, 0.2359], ["Rh", "4a", 0, 0.2991, 0.2674], ["Au", "4a", 0, 0.3722, 0.5613], ["Au", "4a", 0, 0.3899, 0.9163], ["O", "4a", 0, 0.05, 0.6527]], "relaxed_in": "r²SCAN", "starting_structure": "a calculated one from the Alexandria database"}, "ground_state": {"method": "r²SCAN", "program": "dft", "energy_above_hull_meV_per_atom": 36, "magnetic_order": "none"}, "notes_on_the_results": {"notes": ["The parameters are for atoms at rest. Velocities are for the γ ray of 77.3 keV. The splitting has the sign of eQVzz, for the ground level's tabulated quadrupole moment Q of +547 mb (Stone, IAEA, INDC(NDS)-0833, 2021). A site's number counts its element's sites in the structure's order.", "At Au1 the isomer shift comes out as +7.62 mm/s.", "At Au1, a coarser mesh of k-points changes the quadrupole splitting by 0.03 mm/s.", "At Au2 the isomer shift comes out as +7.46 mm/s.", "By Löwdin's projections in the DFT code, Au1's d orbitals hold 9.75 electrons, and dxy + dx²−y² − (dxz + dyz)/2 − dz² is +0.01, with z along the axis of Vzz; Au2's d orbitals hold 9.75 electrons, and dxy + dx²−y² − (dxz + dyz)/2 − dz² is −0.01, with z along the axis of Vzz. These counts move charge from anions to cations, so they compare only between sites with like neighbours, and to about 0.03 electron. A positive imbalance makes Vzz more positive, but uneven p orbitals, which aren't counted, often outweigh it.", "The isomer shift is against a source in Pt, from the density at the nucleus by a straight line that is fitted to the measured shifts of 12 sites. It misses those by nearly a fifth of their range, so the shift isn't given as a value."]}, "run_times": {"this_property": ["r²SCAN single point with electric field gradients (18 atoms, 432 k-points): 2.2 min on 16 vCPUs (Intel Xeon).", "r²SCAN single point with electric field gradients on a coarser k-mesh as a check (18 atoms, 180 k-points): 3.0 min on 4 vCPUs (Intel Xeon).", "r²SCAN single point (18 atoms, 180 k-points): 74 s on 16 vCPUs (AMD EPYC).", "Together these used 67 vCPU-minutes."]}}